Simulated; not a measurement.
{"formula": "BaLaAg2Sb2", "space_group": "P-3m1", "property": "plasma frequency and Fermi velocity", "method": {"name": "r²SCAN+rVV10", "program": "The DFT code and BoltzTraP2 26.3.1", "known_error": "In our tests on 28 metals, its plasma frequencies missed the measured ones by 13% in the median and were mostly too high, most of all in the magnets Fe and FeSn, at 1.7 and 2.6 times the measured."}, "notes": ["BoltzTraP2 interpolated the bands from 377 irreducible k-points. The sums over the Fermi surface are at 300 K, without spin–orbit coupling. The plasma frequency is Drude's, unscreened. All electrons are taken to have one mean free path λ, which isn't calculated. Correlations that make electrons heavier are left out."], "values": {"plasma_frequency_eV": 2.39, "rms_fermi_velocity_1e5_m_per_s": 3.58, "resistivity_times_mean_free_path_1e-16_ohm_m2": 33.2, "lowest_plasma_frequency_eV": 0.86, "highest_plasma_frequency_eV": 2.87, "resistivity_times_mean_free_path_along_best_axis_1e-16_ohm_m2": 23.6, "resistivity_times_mean_free_path_along_worst_axis_1e-16_ohm_m2": 176}, "structure": {"cell": {"a": 4.753, "c": 8.871}, "sites": [["Ba", "1a", 0, 0, 0], ["La", "1b", 0, 0, 0.5], ["Ag", "2d", "1/3", "2/3", 0.2913], ["Sb", "2d", "1/3", "2/3", 0.7384]], "relaxed_in": "r²SCAN+rVV10", "starting_structure": "a calculated one from the Alexandria database"}, "ground_state": {"method": "r²SCAN+rVV10", "program": "dft", "energy_above_hull_meV_per_atom": 85, "magnetic_order": "none"}, "notes_on_the_results": {"notes": ["The plasma frequency is 2.87 eV in the ab plane and 0.86 along c, with a root mean square of 2.39. On their own k-mesh, these sums have 0.49 states per eV and atom at the Fermi level.", "The resistivity times λ is 23.6 × 10⁻¹⁶ Ω m² in the ab plane and 176 along c, with a harmonic mean of 33.2."]}, "run_times": {"this_property": ["r²SCAN+rVV10 single point with band energies (6 atoms, 320 k-points, bands at 69 k-points): 17 s on 4 vCPUs (AMD EPYC).", "r²SCAN+rVV10 single point with band energies, 4 runs (6 atoms, 320 k-points): from 10 s (bands at 161 k-points) to 12 s (bands at 320 k-points) on 16 vCPUs (AMD EPYC), summing to 42 s.", "BoltzTraP2, band interpolation and Boltzmann transport, 3 runs (6 atoms, 4 bands): from 2 s (69 irreducible k-points) to 3 s (377 irreducible k-points) on 4 vCPUs (AMD EPYC), summing to 7 s.", "Together these used 13 vCPU-minutes."]}}